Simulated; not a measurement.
{"formula": "La5Zn4Ge", "space_group": "P4/mmm", "property": "Bader charges", "method": {"name": "r²SCAN, with Bader's analysis of the density", "program": "our DFT code", "known_error": "In our tests on over 100 crystals, our DFT code's and VASP's mean charges of an element differed by 0.01 e in the median, and by about 0.3 e at most, in perchlorates, where our DFT code's match a calculation with all the electrons."}, "notes": ["Sites are numbered by element in the order of the structure's list, and are given only where an element's atoms differ by 0.05 e or more.", "A Bader charge is not an oxidation state: in a salt it's usually smaller, and in an alloy it also counts how the atoms share the space.", "Our own script averages the atoms' charges, and gives any maximum of the density on a bond between two like atoms of a non-metal or metalloid to those atoms.", "Electrons between the atoms, as in an electride, count as an atom's unless the density has a maximum there."], "values": {"mean_charges_e": {"La": 1.17, "Zn": -1.07, "Ge": -1.55}, "charges_of_unlike_sites_e": {"La1": 1.12, "La2": 1.12, "La3": 1.24, "Zn1": -1.12, "Zn2": -1.02}, "mean_basin_volumes_Å3": {"La": 25.4, "Zn": 27.7, "Ge": 28.6}}, "structure": {"cell": {"a": 3.828, "c": 18.171}, "sites": [["La", "1a", 0, 0, 0], ["La", "2g", 0, 0, 0.202], ["La", "2g", 0, 0, 0.4108], ["Zn", "2h", 0.5, 0.5, 0.1028], ["Zn", "2h", 0.5, 0.5, 0.2992], ["Ge", "1d", 0.5, 0.5, 0.5]], "relaxed_in": "r²SCAN", "starting_structure": "a calculated one from the Alexandria database"}, "ground_state": {"method": "r²SCAN", "program": "our DFT code", "energy_above_hull_meV_per_atom": 72, "magnetic_order": "none"}, "run_times": {"this_property": ["Our DFT code, r²SCAN single point with Bader charges (10 atoms, 324 k-points): 37 s on 4 vCPUs (Intel Xeon)."]}}